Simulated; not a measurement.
{"subject": "Segregation of Cl in place of Si to the coincidence interface of Si-terminated NiSi2(111) with Ta-terminated WC-type TaN(0001)", "series": ["Guests in place of Si at the coincidence interface of Si-terminated NiSi2(111) with Ta-terminated WC-type TaN(0001), in which the guest changes", "Cl in place of Si at the interfaces of NiSi2 (fluorite), in which the other material or the faces that meet changes"], "method": "Plane-wave PAW r²SCAN, at a cutoff of 510 eV, with no spin–orbit coupling, zero-point energy or entropy. The periodic cell has 189 sites and one guest for every 0.88 nm² of the interface, 10.1 Å from its images. Its size is fixed, and its second interface, whose atoms are held, is 16.1 Å away across the NiSi2. The learned potential PET-MAD proposed forms at the interface from 48 starts. r²SCAN relaxed 6 of those forms, mostly the likeliest to be lowest. The perfect crystal, in a cell of 96 sites, was searched likewise. Throughout, the perfect crystal included, the guest replaces one Si atom. It may prefer another sort of site, which isn't compared here. A guest beside a vacancy wasn't tried, and a large one may lie lower there. Nor was it tried on the sites of the TaN or inside that, where it may lie lower. Relaxations ran to 0.015 eV/Å, looser than the program's default, on 4 k-points with a Gaussian smearing of 0.25 eV. Each energy is a single point on 24 k-points, at a smearing of 0.15 eV, with a search for lower electronic states, extrapolated to no smearing. In those the program solves a few k-points and interpolates to the rest, which isn't its default, and the search's trials take a coarser mesh. The other cells' meshes are about as dense. The other methods are such single points on r²SCAN's lowest structures, scaled to their own volume of NiSi2: PBEsol (480 eV, lengths × 1.0007) and RPBE (480 eV, lengths × 1.0174). Neighbours are an element's atoms up to 1.25 times as far as its nearest. A segregation energy is a form's energy less that of the guest's lowest form in the perfect crystal, so a negative one means that the interface binds it. Whether the guest would dissolve or precipitate isn't tested.", "known_errors": "In our tests on 6 cases at interfaces, twice the area moved the lowest segregation energy by 0.04 eV on average (8% of the mean size, and at most 0.11 eV), and the change in the work of separation by 0.07 eV on average (8% of the mean size, and at most 0.18 eV). Harder searches on other potentials found a form over 0.05 eV lower, in the bulk or at the interface, in none of 20 random cases, and on the faces in 4 of 20. None of those tests had a compound wire or SiO2. ", "lab_check": "Too few measurements could be compared to pass or fail our segregation energies at interfaces. Against the only one, a loosely measured enthalpy at Al's interface with Al₂O₃, r²SCAN bound the guest too weakly, by 57% of the measured size.", "clean_interface": {"method": "r²SCAN", "surface_cells_of_wire_and_partner": [7, 12], "angle_between_their_shortest_lattice_vectors_deg": 10.9, "wire_strain_percent": 0, "partner_principal_strains_percent": [-1.0, -1.0], "wire_thickness_A": 16.1, "partner_thickness_A": 10.9, "wire_atoms_in_a_full_layer": 21, "wire_atoms_added_at_the_interface": 0, "wires_outer_layers": [{"atoms": 21, "spacing_from_the_partners_first_layer_A": 2.84}], "pairs_across_the_interface": {"Ni-N": {"shortest_A": 4.12}, "Ni-Ta": {"shortest_A": 3.01, "within_3.53_A": {"pairs_per_nm2": 13.7, "mean_A": 3.1}}, "Si-N": {"shortest_A": 3.57}, "Si-Ta": {"shortest_A": 2.47, "within_3.37_A": {"pairs_per_nm2": 30.7, "mean_A": 2.84}}}, "a_layer_of_the_wire": "It has 3 planes, over which its values are means. The outermost plane is 2.12 Å from the partner's first layer.", "work_of_separation_J_m2": 3.55, "work_of_adhesion_against_a_perfect_face_J_m2": 3.55, "work_of_parting_one_layer_within_the_wire_J_m2": 2.13, "found_by": "learned potentials' searches over translations and the number of the wire's formula units, with the lowest forms relaxed in r²SCAN. The orientation and termination were chosen, and the interface was kept sharp."}, "in_the_perfect_crystal": [{"form": "in place of Si", "r²SCAN": {"site_without_the_guest": {"neighbours": "4 Ni at a mean 2.33 Å and 6 Si at a mean 2.69 Å", "Voronoi_volume_A3": 14.0}, "guest_off_that_site_A": 0.71, "guest_to_neighbours_A": {"Ni": [2.32, 2.32, 2.32], "Si": [2.54, 2.54, 2.54, 3.15, 3.15, 3.16]}, "guest_Voronoi_volume_A3": 15.5, "largest_move_of_the_host_A": 0.18, "guest_Bader_charge_e": -0.62}}], "at_the_interface": [{"form": "in place of Si, 0.6 Å from the plane", "such_places_per_nm2": 3.41, "r²SCAN": {"site_without_the_guest": {"neighbours": "3 Ni at a mean 2.32 Å, 2 Ta at a mean 2.60 Å and 3 Si at a mean 2.69 Å", "Voronoi_volume_A3": 14.4}, "guest_off_that_site_A": 0.71, "guest_to_neighbours_A": {"Ni": [2.21], "Ta": [2.35, 2.35, 2.58], "Si": [2.87, 3.01, 3.14, 3.36, 3.53]}, "guest_Voronoi_volume_A3": 15.5, "largest_move_of_the_host_A": 0.19, "guest_Bader_charge_e": -0.8, "segregation_energy_eV": -1.11}}, {"form": "in place of Si, 0.5 Å from the plane", "such_places_per_nm2": 3.41, "r²SCAN": {"site_without_the_guest": {"neighbours": "3 Ni at a mean 2.37 Å, 2 Ta at a mean 2.65 Å and 3 Si at a mean 2.56 Å", "Voronoi_volume_A3": 14.6}, "guest_off_that_site_A": 0.81, "guest_to_neighbours_A": {"Ni": [2.29, 2.66], "Ta": [2.31, 2.35, 2.48], "Si": [2.68, 2.97, 3.08, 3.22, 3.35], "N": [3.07]}, "guest_Voronoi_volume_A3": 15.1, "largest_move_of_the_host_A": 0.29, "guest_Bader_charge_e": -0.82, "segregation_energy_eV": -1.08}}, {"form": "in place of Si, 2.7 Å from the plane", "such_places_per_nm2": 3.41, "r²SCAN": {"site_without_the_guest": {"neighbours": "4 Ni at a mean 2.35 Å and 6 Si at a mean 2.70 Å", "Voronoi_volume_A3": 14.0}, "guest_off_that_site_A": 1.3, "guest_to_neighbours_A": {"Si": [2.14], "Ni": [2.2]}, "guest_Voronoi_volume_A3": 18.3, "largest_move_of_the_host_A": 0.72, "guest_Bader_charge_e": -0.76, "segregation_energy_eV": -0.93}}, {"form": "in place of Si, 1.1 Å from the plane (the roomiest site)", "such_places_per_nm2": 1.14, "r²SCAN": {"site_without_the_guest": {"neighbours": "3 Ni at a mean 2.32 Å, 3 Ta at a mean 2.70 Å and 3 Si at a mean 2.75 Å", "Voronoi_volume_A3": 15.0}, "guest_off_that_site_A": 0.49, "guest_to_neighbours_A": {"Ta": [2.41, 2.41, 2.41], "Ni": [2.67, 2.67, 2.67], "N": [3.11], "Si": [3.12, 3.12, 3.12, 3.45, 3.45, 3.45, 3.69, 3.69, 3.7]}, "guest_Voronoi_volume_A3": 16.1, "largest_move_of_the_host_A": 0.11, "guest_Bader_charge_e": -0.79, "segregation_energy_eV": -0.66}}, {"form": "in place of Si, 1.4 Å from the plane", "such_places_per_nm2": 1.14, "r²SCAN": {"site_without_the_guest": {"neighbours": "3 Ni at a mean 2.36 Å, 3 Si at a mean 2.50 Å and 3 Ta at a mean 2.73 Å", "Voronoi_volume_A3": 14.2}, "guest_off_that_site_A": 1.09, "guest_to_neighbours_A": {"Ni": [2.17, 2.34], "Si": [2.24], "Ta": [2.56]}, "guest_Voronoi_volume_A3": 17.6, "largest_move_of_the_host_A": 0.87, "guest_Bader_charge_e": -0.76, "segregation_energy_eV": -0.58}}, {"form": "in place of Si, 2.5 Å from the plane (the tightest site)", "such_places_per_nm2": 3.41, "r²SCAN": {"site_without_the_guest": {"neighbours": "4 Ni at a mean 2.32 Å and 6 Si at a mean 2.66 Å", "Voronoi_volume_A3": 13.6}, "guest_off_that_site_A": 1.42, "guest_to_neighbours_A": {"Si": [2.13], "Ni": [2.3]}, "guest_Voronoi_volume_A3": 19.9, "largest_move_of_the_host_A": 1.0, "guest_Bader_charge_e": -0.78, "segregation_energy_eV": -0.54}}], "lowest_form": {"segregation_energy_eV": {"r²SCAN": -1.11, "PBEsol": -0.93, "RPBE": -0.91}, "agreement": "The methods agree on the sign. In r²SCAN, PBEsol and RPBE the interface binds the guest. They span 0.20 eV, or 18% of the largest."}, "cohesion": {"method": "The cell is parted between its two materials by 13 Å of vacuum, with a dipole correction, and relaxed. The change in the work of separation is the guest's energy on the faces less that in its lowest form at the interface (Rice and Wang's measure), so a positive one strengthens it and a negative one embrittles it. This is ideal brittle parting, with no plasticity, and it matters only as far as the guest gathers there. r²SCAN relaxed 2 of the potential's forms on the faces. The two materials stay joined at the cell's second interface.", "lab_check": "This sort missed its lab check, of the sign of a guest's effect on adhesion. With the guest in the lowest form that counted on either face, r²SCAN (in some cases r²SCAN+rVV10) had the right sign in 12 of 13 cases where it lowers a measured adhesion, and in 6 of 11 where it raises one (3 of 11 before we found values on oxides' faces unsound, and stopped counting them). With the guest kept on the wire's face those were 9 of 13 and 9 of 11. Most of the measurements are loose, and a bare face can be far more reactive than a real one.", "doubts": ["Some of these results are doubtful; see the notes after them."], "with_the_guest_on_the_face_of_the_wire": {"form": "in place of Si, 0.9 Å beyond the outermost plane of the face of NiSi2", "r²SCAN": {"site_without_the_guest": {"neighbours": "3 Ni at a mean 2.31 Å and 3 Si at a mean 2.61 Å"}, "guest_off_that_site_A": 1.08, "guest_to_neighbours_A": {"Ni": [2.43, 2.44], "Si": [2.94, 3.43, 3.46, 3.46, 3.47]}, "largest_move_of_the_host_A": 0.12, "guest_Bader_charge_e": -0.55, "change_in_work_function_eV": 0.34, "segregation_energy_eV": -3.08}, "change_in_work_of_separation_eV_per_guest": {"r²SCAN": -1.96, "PBEsol": -1.72, "RPBE": -1.95}, "at_this_coverage": {"r²SCAN": {"J_m2": -0.36, "percent_of_the_clean_work": -10.1}}, "agreement": "The methods agree on the sign. In r²SCAN, PBEsol and RPBE it lowers the work of this parting, which isn't the easiest. They span 0.24 eV, or 12% of the largest."}, "with_the_guest_on_the_face_of_the_other_material": {"form": "1.8 Å beyond the outermost plane of the face of TaN, with one Si site left empty on the other face", "r²SCAN": {"site_without_the_guest": {"neighbours": "3 Ni at a mean 2.31 Å and 3 Si at a mean 2.61 Å"}, "guest_to_neighbours_A": {"Ta": [2.52, 2.53, 2.53], "N": [3.27]}, "largest_move_of_the_host_A": 0.09, "guest_Bader_charge_e": -0.69, "change_in_work_function_eV": -0.25, "segregation_energy_eV": -5.51}, "change_in_work_of_separation_eV_per_guest": {"r²SCAN": -4.39, "PBEsol": -4.04, "RPBE": -4.16}, "at_this_coverage": {"r²SCAN": {"J_m2": -0.8, "percent_of_the_clean_work": -22.5}}, "agreement": "The methods agree on the sign. In r²SCAN, PBEsol and RPBE it lowers the work of separation of the interface. They span 0.35 eV, or 8% of the largest."}, "notes_on_the_results": {"doubts": ["In r²SCAN, on the faces, the cell without the guest is magnetic, which may be an artefact.", "The clean NiSi2 parts more easily within itself, so this isn't where the joint would break, and its own atoms may also gain by staying on the other face."]}}, "structure": {"about": "The lowest form at the interface, relaxed in r²SCAN, in Å, from the guest outwards. The interface is normal to z.", "cell": [[9.52, 3.298, 0.0], [-7.616, 6.596, 0.0], [0.0, 0.0, 26.968]], "atoms": "Cl 0.00 0.00 0.00; Ni -0.16 -1.58 -1.54; Ta 1.60 0.19 1.71; Ta -1.45 0.73 1.70; Ta -0.39 -2.02 1.55; Si 1.87 -0.39 -2.14; Ni 1.89 1.87 -1.16; Ni -1.94 1.92 -1.16; Si -2.00 -0.36 -2.22; N -0.09 -0.38 3.09; Si 1.49 -2.71 -0.57; Ta 0.54 2.86 1.66; Si -2.03 -2.62 -0.58; Si -0.06 2.90 -2.01; Si -3.60 0.39 -0.51; Ta 2.50 -2.55 1.71; Ta -3.33 -1.52 1.50; Si 3.85 0.83 -0.47; Si -0.07 -1.46 -3.75; Ni 3.63 -1.43 -1.04; N 1.82 1.81 3.14; N -1.04 2.33 3.16; N -2.98 0.14 3.11; N 2.78 -0.93 3.16; Si -0.05 -3.78 -2.15; Si 1.83 1.81 -3.51; Si 1.62 4.06 -0.47; Ta 3.34 2.37 1.64; Ni -3.85 -1.55 -1.52; Ta -2.29 3.37 1.72; N -1.99 -2.60 3.00; Si -2.01 1.89 -3.50; N 0.86 -3.11 3.10; Ta 4.37 -0.46 1.67; Ta -1.36 0.69 4.55; Ta -4.31 1.26 1.72; Ta 1.50 0.16 4.57; Ni 1.85 -0.35 -4.45; Si -3.90 2.87 -0.43; Ni -1.99 -0.32 -4.50; Ta -0.42 -2.04 4.52; Si -0.08 0.74 -5.20; Ni -0.03 2.90 -4.40; Si 3.69 -1.57 -3.46; Ta 0.55 2.90 4.56; N 0.88 4.53 3.07; Si -3.87 -1.48 -3.74; N 4.65 1.25 3.07; Ta -3.27 -1.51 4.51; Ni -0.02 -3.69 -4.44; Ta 2.44 -2.59 4.56; N -3.90 2.90 3.16; Si 5.54 -0.42 -2.14; N -0.09 -0.40 6.00; Si -1.99 -2.59 -5.15; Si 1.87 -2.57 -5.20; Si -5.77 -0.41 -2.05; Ta 3.40 2.35 4.56; Ni -5.84 1.66 -1.09; Ta -2.31 3.45 4.56; Si 5.78 -2.30 -0.55; Ta 4.37 -0.39 4.55; Ta -4.22 1.25 4.56; Si 3.73 0.71 -5.21; N -1.03 2.34 6.00; N 1.81 1.80 6.02; Si -3.91 0.75 -5.20; Ni -3.89 2.92 -4.43; N 5.66 -1.52 3.11; N -5.83 0.70 3.15; N -2.95 0.13 5.98; N 2.77 -0.93 6.00; N 0.85 -3.14 5.98; Si 1.86 4.02 -5.18; N -2.00 -2.60 5.98; Si -5.69 1.81 -3.47; Si 1.83 -0.37 -6.75; Si -2.01 -0.35 -6.77; Ni 5.58 -0.42 -4.45; Ni -5.80 -0.40 -4.41; Si -0.06 2.91 -6.72; Ta 7.23 -1.00 1.51; Ta -7.03 1.84 1.67; Ni -0.10 0.71 -7.54; N 0.86 4.55 5.99; Ta -1.35 0.69 7.44; Ta 1.50 0.16 7.48; Si -0.03 -3.67 -6.74; N 4.68 1.26 5.99; N -3.90 2.90 5.98; Ta -0.41 -2.04 7.45; Ni 7.53 -1.41 -1.52; Ta 0.55 2.89 7.47; Si 5.63 -2.62 -5.18; Ni -1.98 -2.59 -7.44; Ni 1.84 -2.55 -7.56; Ta 2.44 -2.58 7.41; Ta -3.26 -1.50 7.45; Si -3.89 2.91 -6.73; N 5.64 -1.49 5.98; N -5.82 0.70 5.99; Si -0.09 -1.50 -8.29; Ni 3.75 0.70 -7.55; Ta -2.30 3.45 7.41; Si 7.53 -1.47 -3.74; Ta 3.39 2.35 7.47; Ni -3.93 0.72 -7.55; Ta 7.22 -0.95 4.51; Si 1.83 1.82 -8.21; Ta -7.08 1.81 4.55; Ta -4.22 1.24 7.41; Ta 4.36 -0.38 7.44; Ni 1.84 4.04 -7.52; Si -2.01 1.80 -8.33; Si 5.62 -0.42 -6.74; Si -5.80 -0.40 -6.73; N -0.07 -0.40 8.90; N -1.04 2.32 8.86; Si 3.76 -1.50 -8.33; Si -3.87 -1.49 -8.29; N 1.82 1.80 8.96; N -2.96 0.14 8.85; N 2.80 -0.93 8.86; N 0.86 -3.12 8.85; N -1.99 -2.59 8.93; Ni 5.66 -2.62 -7.53; Si -0.12 0.70 -9.85; N -3.90 2.90 8.75; N 0.85 4.54 8.90; N 4.67 1.27 8.90; Si -1.99 -2.59 -9.79; Si -5.79 1.85 -8.34; Si 1.83 -2.57 -9.88; Ta 7.21 -0.94 7.45; Ta -1.35 0.64 10.32; Ta -7.09 1.80 7.44; Ta 1.58 0.11 10.44; Si 3.75 0.69 -9.86; N 5.64 -1.50 8.85; Ta -0.36 -2.08 10.40; N -5.83 0.72 8.86; Si -3.92 0.71 -9.88; Ni -0.12 -1.51 -10.61; Ni 1.82 1.81 -10.46; Si 1.83 4.04 -9.84; Ta 0.47 2.85 10.44; Ta 2.52 -2.60 10.22; Ta -3.25 -1.44 10.40; Ni -2.03 1.79 -10.68; Ta -2.35 3.40 10.22; Ta -4.24 1.32 10.22; Ta 4.41 -0.36 10.32; Ta 3.40 2.44 10.44; Si 7.53 -1.47 -8.28; Ni -3.85 -1.51 -10.61; Ni 3.76 -1.52 -10.68; Si 1.81 -0.37 -11.28; Si -0.07 2.90 -11.28; Si -1.99 -0.39 -11.48; Si 5.64 -2.61 -9.87; Si -0.09 -3.69 -11.48; Ni -5.79 1.86 -10.69; Si 0.03 0.84 12.48; Si -3.90 2.91 -11.62; Ta 7.15 -0.96 10.40; Ta -7.13 1.83 10.32; Si -5.81 -0.41 -11.29; Si 5.63 -0.39 -11.48; Si 1.67 -2.45 12.51; Si -1.99 -2.59 12.47; Si 3.54 0.74 12.48; Si 1.82 1.80 -12.77; Si -0.12 -1.50 -12.94; Ni 7.53 -1.45 -10.61; Si -3.95 0.50 12.51; Si 1.87 3.83 12.48; Ni -1.96 -0.42 13.14; Si -2.01 1.80 -13.07; Ni 1.76 -0.35 13.46; Si -3.88 -1.52 -12.94; Ni -0.12 -3.71 13.14; Si 3.73 -1.51 -13.07; Ni -3.90 2.90 12.86; Ni -0.02 2.93 13.46; Si 5.82 -2.54 12.51; Ni 5.62 -0.36 13.14; Si -5.79 1.82 -13.07; Ni -5.81 -0.46 13.46; Si 7.54 -1.47 -12.94"}, "run_times": ["relaxations with the learned potential PET-MAD, which propose the guest's sites, 3 runs (96 to 189 atoms): 62 to 656 s each on 16 vCPUs (AMD EPYC, Intel Xeon).", "r²SCAN relaxation, 14 runs (96 to 189 atoms): 94 to 3,424 s each on 8 vCPUs (AMD EPYC, AMD EPYC 9755, Intel Xeon).", "r²SCAN single point, with a search for lower electronic states, in the DFT code, 2 runs (96 atoms): 442 to 1,001 s each on 8 vCPUs (AMD EPYC, Intel Xeon).", "PBEsol stresses of the perfect crystal, for its lattice, in the DFT code (3 atoms): 6 s on 16 vCPUs (AMD EPYC).", "PBEsol single point, with a search for lower electronic states, in the DFT code, 2 runs (96 atoms): 176 to 231 s each on 8 vCPUs (AMD EPYC).", "RPBE stresses of the perfect crystal, for its lattice, in the DFT code (3 atoms): 6 s on 16 vCPUs (AMD EPYC).", "RPBE single point, with a search for lower electronic states, in the DFT code, 2 runs (96 atoms): 277 to 848 s each on 8 vCPUs (AMD EPYC, Intel Xeon).", "r²SCAN single point, with a search for lower electronic states, in the DFT code, 7 runs (189 atoms): 1,335 to 4,052 s each on 16 vCPUs (AMD EPYC, Intel Xeon).", "PBEsol single point, with a search for lower electronic states, in the DFT code, 3 runs (189 atoms): 31 to 48 s each on one H100.", "PBEsol single point, with a search for lower electronic states, in the DFT code (189 atoms): 946 s on 16 vCPUs (AMD EPYC).", "RPBE single point, with a search for lower electronic states, in the DFT code, 3 runs (189 atoms): 33 to 56 s each on one H100.", "RPBE single point, with a search for lower electronic states, in the DFT code (189 atoms): 901 s on 16 vCPUs (AMD EPYC).", "r²SCAN relaxation, 2 runs (189 atoms): 541 to 917 s each on 16 vCPUs (AMD EPYC, Intel Xeon).", "r²SCAN relaxation, 2 runs (189 atoms): 17 to 21 s each on one H100.", "r²SCAN single point, with a search for lower electronic states, in the DFT code (189 atoms): 302 s on one H200.", "r²SCAN single point, with a search for lower electronic states, in the DFT code, 2 runs (189 atoms): 291 to 297 s each on one H100.", "PBEsol single point, with a search for lower electronic states, in the DFT code (189 atoms): 49 s on one H200.", "RPBE single point, with a search for lower electronic states, in the DFT code (189 atoms): 52 s on one H200."]}